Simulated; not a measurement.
{"material": "amorphous Sb₃₅Ge₁₇Se₄₈", "nominal_atomic_percent": {"Ge": 17.0, "Sb": 35.0, "Se": 48.0}, "how_its_cells_were_made": "A learned potential (a NEP) cooled 6 melts of about 100 atoms (starting temperature 1200 K) at 0.7 K/ps, under 0.3 GPa, and another, PET-MAD, annealed them. VASP, in r²SCAN+rVV10 without spin, then relaxed each glass's atoms and volume at 0 K. The melts were cooled under a load, which was chosen to bring six trial glasses near their measured densities. So fast a quench leaves more disorder than a real glass has, and the composition may really crystallise or unmix.", "cell": "Number 1 of 6. One cell's values scatter about the glass's.", "atoms_in_the_cell": {"Ge": 17, "Sb": 34, "Se": 47}, "structure": {"method": "A learned potential's quench, last relaxed in r²SCAN+rVV10 by our DFT code.", "cubic_cell_side_angstrom": 14.362, "positions_angstrom": {"Ge": [[1.32, 6.75, 13.15], [9.13, 7.42, 0.69], [1.83, 0.57, 1.91], [7.02, 4.58, 6.39], [8.0, 9.22, 12.43], [11.91, 11.09, 3.65], [13.84, 8.17, 4.15], [7.1, 12.94, 10.44], [6.84, 0.68, 3.36], [4.87, 1.35, 11.0], [6.8, 10.52, 9.1], [11.73, 7.67, 2.9], [3.88, 8.89, 0.01], [11.06, 1.85, 9.52], [9.16, 10.26, 5.87], [1.01, 12.49, 4.56], [13.63, 5.48, 1.46]], "Sb": [[2.42, 9.63, 9.5], [3.67, 12.13, 0.56], [3.88, 12.7, 9.1], [11.86, 4.75, 12.23], [10.49, 5.28, 3.49], [1.0, 1.09, 12.81], [10.97, 12.64, 10.13], [6.33, 8.27, 10.54], [0.75, 11.66, 0.23], [5.55, 7.06, 3.54], [10.23, 0.07, 4.91], [9.54, 12.29, 0.43], [1.2, 13.78, 8.95], [12.26, 13.52, 12.62], [14.22, 1.63, 4.97], [11.63, 7.8, 6.72], [2.25, 2.07, 8.55], [0.48, 10.58, 7.53], [4.6, 3.16, 3.69], [0.06, 10.51, 2.86], [0.35, 10.08, 11.52], [0.33, 4.23, 6.24], [5.25, 6.71, 13.8], [10.14, 4.05, 8.2], [8.17, 6.36, 9.3], [1.87, 6.82, 9.12], [4.52, 12.23, 6.34], [4.39, 6.9, 7.52], [0.2, 7.76, 6.88], [10.67, 7.86, 9.5], [7.97, 12.8, 5.7], [11.88, 4.98, 6.05], [8.99, 4.88, 12.08], [8.14, 2.12, 12.37]], "Se": [[0.75, 4.65, 14.18], [1.29, 2.58, 3.0], [11.75, 11.27, 13.94], [2.75, 2.49, 11.32], [5.76, 10.01, 6.94], [11.18, 13.2, 2.77], [9.0, 0.77, 10.21], [10.28, 9.56, 2.73], [1.55, 13.22, 11.65], [12.16, 5.59, 9.78], [4.06, 10.54, 12.71], [10.3, 0.26, 13.91], [6.82, 4.68, 3.96], [8.54, 11.59, 12.08], [5.66, 1.89, 1.68], [5.57, 1.32, 5.26], [8.3, 2.66, 6.89], [9.0, 1.62, 3.21], [12.34, 2.28, 11.49], [9.14, 10.34, 8.42], [1.87, 0.61, 6.21], [3.07, 1.21, 0.01], [7.95, 6.75, 6.61], [2.47, 10.72, 5.59], [5.15, 0.65, 8.74], [12.8, 10.59, 9.76], [7.22, 9.09, 0.31], [14.04, 7.51, 11.63], [14.25, 3.21, 8.59], [4.13, 10.04, 2.09], [4.2, 5.81, 1.72], [5.59, 13.87, 12.28], [10.07, 8.1, 12.83], [14.2, 14.04, 1.0], [12.0, 3.81, 2.0], [3.47, 6.92, 5.05], [11.55, 11.25, 6.0], [0.57, 6.13, 3.34], [6.98, 12.69, 3.3], [2.99, 13.33, 3.18], [12.17, 0.05, 8.49], [4.89, 4.31, 7.43], [6.18, 3.3, 11.16], [1.57, 8.41, 0.42], [12.48, 7.35, 0.62], [3.32, 6.08, 12.11], [8.35, 5.05, 0.19]]}}, "density": {"method": "The volume that VASP's r²SCAN+rVV10 gave after the learned potential's quench.", "known_error": "It was about 4% under the measured density in 32 chalcogenide glasses and films.", "g_per_cm3": 5.09}, "thermal_conductivity": {"method": "Calculated by the harmonic theory of Allen and Feldman, in r²SCAN+rVV10 without spin, by our plane-wave PAW DFT code. That relaxed the cell's atoms again at its volume, to 0.003 eV/Å, and found its force constants by perturbation theory, at 300 eV and Γ. They were interpolated to 4×4×4 wavevectors, with the long-ranged forces of the Born charges. A mode's diffusivity sums its couplings to the others by the heat flux, and we gave that sum's delta function a Gaussian's standard deviation of 0.37 meV, which is four spacings of the lower half of the modes. The modes have Bose–Einstein statistics, and the structure is frozen at every temperature. Anharmonicity, the long free paths of sound waves, any electrons' heat and a film's interfaces are left out.", "known_error": "It usually reads low, and it failed its check on changes. For about 35 chalcogenide glasses and films at room temperature, it gave a median of about 0.75 of the measured value, and 0.6 to 1.15 for eight in ten. Most bulk selenides read about 0.7, as did Ge₂Sb₂Te₅, the best-measured film, while one laboratory's films and two Te-rich glasses mostly read high. It followed the changes among bulk Ge–Ga–Se glasses, but among like tellurides it did worse than assuming none. Other temperatures are unchecked, and many such glasses soften or crystallise below 600 K.", "at_300_k_w_per_m_k": 0.15, "along_x_y_and_z_at_300_k_w_per_m_k": [0.15, 0.146, 0.154], "by_temperature_w_per_m_k": {"100 K": 0.138, "150 K": 0.145, "200 K": 0.148, "250 K": 0.149, "300 K": 0.15, "400 K": 0.15, "500 K": 0.151, "600 K": 0.151}}, "dielectric_response": {"method": "Perturbation theory in r²SCAN+rVV10 by our DFT code, on one shifted k-point, with the ions' part from the harmonic modes at Γ. One soft mode can dominate that part in a cell.", "known_error": "These weren't checked against measurements, and defect levels in a quenched cell's gap can inflate them. In 99 chalcogenide cells the electronic constant was a median 6% above that of a method in VASP, and the static one 9%. In this cell, the program warned that the k-points may be too few for this response.", "electronic_dielectric_constant": 13.5, "static_dielectric_constant": 24.8, "mean_born_charges_e": {"Ge": 2.09, "Sb": 1.62, "Se": -1.93}}, "run_times": ["r²SCAN+rVV10 relaxation, perturbation theory with a field and Allen–Feldman sums in our DFT code (98 atoms): 981 s on 16 vCPUs (AMD EPYC)."]}